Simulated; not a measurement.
{"material": "amorphous AlDyO₃ on GaN", "family": "amorphous insulators on GaN and silicon carbide", "design": {"channel": "GaN", "host": "Al", "guest": "Dy", "share": 0.5, "nitrogen": 0}, "what": "one cell of amorphous AlDyO₃", "formula": "Al22Dy22O66", "method": "Quenched from the melt with the learned potential PET-MAD, which also gave the vibrations, and relaxed with its cell in r²SCAN (our DFT code). The gap with vibrations is from one snapshot, so its difference from the gap at rest is noisy. A gap is at Γ. It passes over one filled level for every 20 anions, and up to as many empty ones that are spread over fewer than ten atoms. The optical permittivity is from r²SCAN in VASP.", "check_against_measurements": {"summary": "Barriers for holes were compared with 18 photoemission values from three groups, mostly of simple oxides on GaN. A change of insulator within one group's values was 0.63 eV off, against 1.03 eV for predicting no change, but among the metal oxides alone it was hardly better than predicting no change. Barriers for electrons failed the same check (1.6 eV off, no better than no change), and oxynitrides, the interface's own dipole and the other properties are unchecked.", "properties": {"barrier for holes": {"bar": "missed, with an error in a change of 0.63 eV, where 0.5 was allowed and predicting no change gives 1.03", "least_change_taken_as_resolved": "0.65 eV"}}, "failed": {"barrier for electrons": "an error in a change of 1.63 eV, against a bar of 0.50 and 1.60 for predicting no change"}}, "known_limit": "Against 12 measured cases on GaN and SiC, ten of this method's conduction edges were within about 0.8 eV, as often high as low. MgO's was about 3 eV too low, and that of an oxide of Al and Ti 1.5 eV too high. So a change in the barrier for electrons between insulators was no better than predicting none. Where our DFT code holds a lanthanide's 4f shell in the core, it uses pslibrary's PAW files with an added f projector. That projector was set by agreement with VASP, so a repeat in VASP isn't wholly independent.", "caveats": ["The learned potential treated Dy as Y. DFT has Dy with its 4f shell in the core, so the edges leave out any 4f levels.", "By our own rule, a cell is partly crystallised if its cations' strongest Bragg peak is over half a perfect crystal's. Glassy ones have 0.15 to 0.4 of it, and some lie between.", "The hybrid's gaps of these glasses can miss those of real films by about 2 eV either way. Silica's is 9.9 eV against a measured 8.9 (Afanas'ev and Stesmans, 2000), and MgO's barriers on GaN are 2.3 eV for holes and 0.1 for electrons, against a measured 1.2 and 2.8 (Supardan and colleagues, 2019)."], "quench_ps": 14.1, "partly_crystallised": false, "density_g_cm3": 6.018, "optical_permittivity_zz": 3.328, "gap_ev": {"r2scan": 4.304, "hse06": 5.333, "dielectric_dependent_pbe0": 6.546, "dielectric_dependent_pbe0_with_vibrations": 6.233}, "cations": {"Al": {"anions_around": 4.227, "median_bond_angstrom": 1.782}, "Dy": {"anions_around": 6.545, "median_bond_angstrom": 2.302}}, "largest_force_left_ev_angstrom": 0.018, "structure_from_learned_potential": {"lattice_angstrom": [[11.31, 0.0, 0.0], [0.0, 11.31, 0.0], [0.0, 0.0, 11.31]], "sites_fractional": [["Al", 0.3656, 0.118, 0.8618], ["O", 0.1604, 0.9265, 0.0402], ["O", 0.4145, 0.6296, 0.556], ["Dy", 0.1117, 0.4981, 0.5725], ["O", 0.5032, 0.0447, 0.2189], ["Dy", 0.0922, 0.9518, 0.2988], ["O", 0.0198, 0.9306, 0.4848], ["O", 0.1592, 0.1001, 0.4234], ["Dy", 0.8371, 0.4207, 0.7323], ["O", 0.2006, 0.5677, 0.1444], ["O", 0.9612, 0.021, 0.8994], ["O", 0.3269, 0.7475, 0.0073], ["O", 0.6446, 0.331, 0.9767], ["Dy", 0.1313, 0.2752, 0.8173], ["O", 0.9577, 0.6886, 0.4954], ["Al", 0.4274, 0.6341, 0.9728], ["Dy", 0.356, 0.245, 0.6054], ["Dy", 0.3541, 0.7018, 0.3764], ["Dy", 0.6083, 0.0239, 0.8518], ["O", 0.3547, 0.8199, 0.7022], ["Dy", 0.0502, 0.4121, 0.1298], ["O", 0.9352, 0.4009, 0.5391], ["O", 0.5997, 0.4654, 0.7774], ["Dy", 0.1403, 0.5575, 0.8686], ["O", 0.5826, 0.6735, 0.9573], ["Al", 0.3201, 0.4765, 0.1672], ["O", 0.039, 0.7726, 0.2598], ["Al", 0.7915, 0.3853, 0.4742], ["O", 0.0888, 0.7455, 0.9019], ["Dy", 0.2374, 0.8749, 0.8582], ["O", 0.6225, 0.6861, 0.7035], ["O", 0.6027, 0.911, 0.0536], ["Dy", 0.9226, 0.8355, 0.8508], ["Al", 0.2523, 0.2106, 0.0832], ["Dy", 0.1501, 0.0195, 0.615], ["O", 0.3115, 0.3297, 0.7727], ["Al", 0.4132, 0.3754, 0.3775], ["Al", 0.6785, 0.7983, 0.9832], ["O", 0.1736, 0.6167, 0.4227], ["O", 0.4572, 0.8679, 0.4545], ["O", 0.8694, 0.3016, 0.0997], ["O", 0.2429, 0.3356, 0.1827], ["Al", 0.8975, 0.1192, 0.792], ["O", 0.5005, 0.3147, 0.2661], ["O", 0.2493, 0.1112, 0.2077], ["Dy", 0.638, 0.3936, 0.1542], ["Al", 0.8154, 0.5517, 0.2667], ["O", 0.7075, 0.3317, 0.5994], ["O", 0.0807, 0.8655, 0.703], ["O", 0.4879, 0.1713, 0.7745], ["Al", 0.3451, 0.6623, 0.6905], ["Al", 0.7776, 0.249, 0.9833], ["O", 0.3457, 0.0366, 0.5773], ["Al", 0.6463, 0.6034, 0.8295], ["O", 0.7237, 0.1005, 0.9967], ["O", 0.9682, 0.5369, 0.2836], ["Al", 0.9834, 0.8203, 0.5847], ["O", 0.7637, 0.0782, 0.7311], ["O", 0.3177, 0.2547, 0.3996], ["O", 0.3834, 0.5886, 0.8298], ["O", 0.4094, 0.9788, 0.9176], ["Dy", 0.6342, 0.8402, 0.3325], ["Al", 0.7975, 0.6813, 0.4833], ["O", 0.5816, 0.9449, 0.6623], ["O", 0.8254, 0.758, 0.0151], ["O", 0.464, 0.3804, 0.5221], ["Dy", 0.8644, 0.1696, 0.2463], ["O", 0.4857, 0.7637, 0.2339], ["Dy", 0.1217, 0.7297, 0.0935], ["Al", 0.8468, 0.6031, 0.0079], ["O", 0.7568, 0.5422, 0.5384], ["O", 0.74, 0.9848, 0.2545], ["O", 0.7619, 0.5431, 0.1217], ["O", 0.3706, 0.2143, 0.9859], ["O", 0.0069, 0.1462, 0.6833], ["Al", 0.0539, 0.0419, 0.0294], ["O", 0.6764, 0.196, 0.1968], ["Al", 0.4409, 0.9098, 0.6047], ["Al", 0.6919, 0.8239, 0.6729], ["O", 0.1221, 0.1777, 0.004], ["Al", 0.0401, 0.6546, 0.3573], ["O", 0.7096, 0.8553, 0.8405], ["Al", 0.1954, 0.2216, 0.3087], ["O", 0.7486, 0.4222, 0.3273], ["O", 0.2748, 0.8763, 0.2878], ["O", 0.8227, 0.2094, 0.4402], ["O", 0.1681, 0.3111, 0.5859], ["Dy", 0.3994, 0.8975, 0.1188], ["O", 0.7047, 0.8023, 0.5127], ["O", 0.4319, 0.4943, 0.0534], ["Dy", 0.3628, 0.0325, 0.3793], ["O", 0.7633, 0.6811, 0.3308], ["O", 0.0281, 0.4502, 0.7548], ["O", 0.0445, 0.2693, 0.3028], ["O", 0.1973, 0.6172, 0.6907], ["Dy", 0.0118, 0.229, 0.5003], ["O", 0.7968, 0.5713, 0.862], ["O", 0.9946, 0.5704, 0.0236], ["Al", 0.6587, 0.0394, 0.1329], ["O", 0.5406, 0.1315, 0.4391], ["O", 0.8676, 0.2624, 0.8525], ["Al", 0.5578, 0.1743, 0.2924], ["O", 0.9826, 0.0416, 0.1666], ["O", 0.1573, 0.3968, 0.9639], ["O", 0.3815, 0.5096, 0.3074], ["Dy", 0.5715, 0.5204, 0.5941], ["O", 0.2303, 0.082, 0.7911], ["Dy", 0.4645, 0.3666, 0.8832], ["Dy", 0.6835, 0.1438, 0.5685], ["O", 0.8554, 0.8084, 0.673]]}, "structure_after_r2scan": {"lattice_angstrom": [[11.132, -0.134, 0.066], [-0.134, 11.605, 0.295], [0.066, 0.295, 11.169]], "sites_fractional": [["Al", 0.3664, 0.1327, 0.8525], ["O", 0.1568, 0.9244, 0.0449], ["O", 0.3972, 0.6227, 0.5562], ["Dy", 0.1051, 0.5043, 0.5573], ["O", 0.5093, 0.045, 0.2101], ["Dy", 0.104, 0.9405, 0.2948], ["O", 0.1055, 0.8713, 0.4897], ["O", 0.1239, 0.1018, 0.4193], ["Dy", 0.8318, 0.4373, 0.7291], ["O", 0.1992, 0.5595, 0.1302], ["O", 0.9574, 0.0193, 0.901], ["O", 0.3292, 0.7525, 0.0125], ["O", 0.6523, 0.3365, 0.9736], ["Dy", 0.1218, 0.281, 0.8133], ["O", 0.9803, 0.6645, 0.4969], ["Al", 0.4107, 0.6367, 0.9615], ["Dy", 0.3481, 0.2396, 0.6029], ["Dy", 0.3592, 0.6986, 0.3701], ["Dy", 0.6067, 0.0227, 0.8567], ["O", 0.3455, 0.8247, 0.6995], ["Dy", 0.046, 0.4177, 0.1322], ["O", 0.9295, 0.4051, 0.5321], ["O", 0.5693, 0.4804, 0.775], ["Dy", 0.1237, 0.5645, 0.8652], ["O", 0.5687, 0.6801, 0.9458], ["Al", 0.3187, 0.4712, 0.1603], ["O", 0.0325, 0.7744, 0.2519], ["Al", 0.7889, 0.3631, 0.4744], ["O", 0.0894, 0.7471, 0.9056], ["Dy", 0.2396, 0.8879, 0.8609], ["O", 0.5919, 0.6975, 0.6986], ["O", 0.6125, 0.9112, 0.0454], ["Dy", 0.9274, 0.8355, 0.8403], ["Al", 0.2595, 0.2031, 0.0825], ["Dy", 0.145, 0.0181, 0.6088], ["O", 0.3204, 0.294, 0.7888], ["Al", 0.4155, 0.3678, 0.3698], ["Al", 0.6752, 0.7949, 0.9763], ["O", 0.1807, 0.61, 0.3959], ["O", 0.4602, 0.8663, 0.4576], ["O", 0.8641, 0.308, 0.1037], ["O", 0.2443, 0.3289, 0.1716], ["Al", 0.8951, 0.1199, 0.7933], ["O", 0.5057, 0.3096, 0.2589], ["O", 0.2476, 0.1087, 0.2153], ["Dy", 0.6636, 0.3866, 0.1593], ["Al", 0.8058, 0.5662, 0.2894], ["O", 0.7008, 0.34, 0.6063], ["O", 0.0893, 0.8778, 0.7221], ["O", 0.5026, 0.1657, 0.7537], ["Al", 0.3254, 0.6759, 0.6817], ["Al", 0.7819, 0.2509, 0.9809], ["O", 0.341, 0.0389, 0.5623], ["Al", 0.6348, 0.6096, 0.8205], ["O", 0.723, 0.1067, 0.9955], ["O", 0.9609, 0.5428, 0.2805], ["Al", 0.0562, 0.7687, 0.6067], ["O", 0.7605, 0.0809, 0.7307], ["O", 0.3072, 0.2545, 0.399], ["O", 0.3355, 0.6037, 0.8271], ["O", 0.4109, 0.9898, 0.9163], ["Dy", 0.6509, 0.8382, 0.3517], ["Al", 0.8249, 0.6962, 0.5367], ["O", 0.5679, 0.9544, 0.6643], ["O", 0.8214, 0.7554, 0.0081], ["O", 0.4667, 0.3725, 0.517], ["Dy", 0.8729, 0.1628, 0.2533], ["O", 0.5056, 0.7657, 0.2412], ["Dy", 0.1263, 0.7275, 0.0919], ["Al", 0.8364, 0.605, 0.0118], ["O", 0.7599, 0.565, 0.5979], ["O", 0.7475, 0.9808, 0.2554], ["O", 0.7532, 0.557, 0.1401], ["O", 0.3881, 0.2035, 0.9934], ["O", 0.0059, 0.1435, 0.6799], ["Al", 0.0549, 0.0393, 0.0267], ["O", 0.6878, 0.1917, 0.1997], ["Al", 0.4305, 0.9169, 0.6014], ["Al", 0.6623, 0.8326, 0.6754], ["O", 0.1366, 0.1687, 0.9923], ["Al", 0.0395, 0.6546, 0.3499], ["O", 0.7106, 0.8554, 0.8274], ["Al", 0.1866, 0.2177, 0.3064], ["O", 0.7325, 0.4361, 0.3484], ["O", 0.2872, 0.8701, 0.2757], ["O", 0.8163, 0.2131, 0.4461], ["O", 0.1677, 0.322, 0.5946], ["Dy", 0.4141, 0.8901, 0.1152], ["O", 0.733, 0.8257, 0.536], ["O", 0.4231, 0.4956, 0.0375], ["Dy", 0.3693, 0.0238, 0.3691], ["O", 0.7664, 0.6821, 0.3741], ["O", 0.0271, 0.4586, 0.7433], ["O", 0.041, 0.2801, 0.2995], ["O", 0.1643, 0.6572, 0.6627], ["Dy", 0.0113, 0.2394, 0.5054], ["O", 0.7784, 0.5679, 0.87], ["O", 0.9851, 0.5688, 0.0193], ["Al", 0.6647, 0.0358, 0.1331], ["O", 0.5379, 0.1257, 0.4336], ["O", 0.8776, 0.2601, 0.851], ["Al", 0.5605, 0.1712, 0.2858], ["O", 0.9902, 0.0475, 0.1694], ["O", 0.1407, 0.3983, 0.9548], ["O", 0.3855, 0.5019, 0.2982], ["Dy", 0.5671, 0.5222, 0.5856], ["O", 0.238, 0.0793, 0.7768], ["Dy", 0.4673, 0.3651, 0.8992], ["Dy", 0.6486, 0.1566, 0.5931], ["O", 0.9049, 0.7517, 0.6733]]}, "run_times": ["r²SCAN and HSE06 on the channel's crystal in our DFT code (4 atoms): 11 s on 16 vCPUs (Intel Xeon).", "melt, quench and vibrations of the glass with PET-MAD, 6 runs (110 atoms): 908 to 1,233 s each on 4 vCPUs (Intel Xeon).", "r²SCAN relaxation of the glass in our DFT code, 6 runs (110 atoms): 151 to 735 s each on 16 vCPUs (AMD EPYC, Intel Xeon).", "levels of the glass in our DFT code, once with HSE06 and twice with dielectric-dependent PBE0, 6 runs (110 atoms): 207 to 403 s each on 16 vCPUs (AMD EPYC, Intel Xeon).", "melt and quench of the insulator on the channel with PET-MAD, 10 runs (292 atoms): 682 to 1,848 s each on 16 vCPUs (AMD EPYC, Intel Xeon).", "r²SCAN relaxation of the stack in our DFT code, 10 runs (382 atoms): 296 to 833 s each on 16 vCPUs (AMD EPYC, Intel Xeon)."]}